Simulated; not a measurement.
{"formula": "ScInTe3", "space_group": "Cmc2_1", "property": "point defect", "of": {"defect": "interstitial In"}, "method": {"name": "r²SCAN+rVV10 supercell at one k-point, searched from several starting structures in PBEsol, corrected for its size, and set against HSE06's band edges", "program": "VASP 6.6.1, with our DFT code for the band edges and the permittivity, and pydefect 0.10.1 for the correction", "known_error": "This sort of defect wasn't checked systematically, but donors' levels deeper than 0.1 eV were 0.4 eV from measured ones on average, and anion vacancies' 0.6 eV; formation energies were 0.5 eV off for Schottky and Frenkel pairs, nearly all in halides, and a like calculation of neutral oxygen vacancies was 0.8 eV off."}, "notes": ["Charges from +3 to +1 were calculated, in a supercell of 50 atoms whose images lie 11.1 Å apart. There, at one mean-value k-point, away from Γ, VASP relaxed 16 defect structures with PBEsol, and then, with r²SCAN+rVV10, the best at each charge that the defect held. A relaxation stops, often at its first step in the second functional, once it is predicted to gain under 4 meV more in the first or 8 meV in the second, and that gain is counted. One that runs out of steps may have up to 50 meV left. The size correction (after Kumagai and Oba) uses a static permittivity of 9.3 to 18.2 by axis.", "Each charge's spin was chosen at a k-point that splits degenerate levels, and in PBEsol unless another came close there, so a higher one may be the true one. Only its likeliest places were calculated, so a lower one may have been missed. Only the nearest neighbours are listed, so longer bonds may be left out.", "The remaining notes are on the crystal's structure and ground state.", "Without spin–orbit coupling, a narrow gap in r²SCAN+rVV10 of a compound of Sb, Te, Hg or Tl can be too wide as well as too narrow.", "With spin–orbit coupling a gap in r²SCAN+rVV10 is usually too narrow, so it needn't be nearer the real one than the gap without."], "caution": "Some of these results are doubtful; see the notes after them.", "structure": {"cell": {"a": 4.281, "b": 21.829, "c": 7.065}, "sites": [["Sc", "4a", 0, 0.1675, 0], ["In", "4a", 0, 0.3809, 0.0804], ["Te", "4a", 0, 0.0582, 0.7542], ["Te", "4a", 0, 0.2683, 0.2816], ["Te", "4a", 0, 0.3964, 0.695]], "relaxed_in": "r²SCAN+rVV10", "starting_structure": "a calculated one from the Alexandria database"}, "values": {"host_band_gap_eV": 1.16, "stable_charges": [2, 1, 0], "further_charges_may_be_stable": true, "transition_levels": [{"charges": "+2/+1", "above_valence_band_eV": 0.21, "below_conduction_band_eV": 0.95}, {"charges": "+1/0", "above_valence_band_eV": null, "below_conduction_band_eV": null}], "formation_energy_with_fermi_level_at_valence_band_top_eV": {"+3": 0.66, "+2": 0.55, "+1": 0.76, "0": null}, "formation_energy_with_fermi_level_in_mid_gap_eV": 1.33, "growth_for_these_energies": {"favours_the_defect": "most", "chemical_potentials_from_elements_at_0_K_eV": {"In": -0.64}, "in_equilibrium_with": ["the phases into which the crystal would decompose, in its place", "solid In₂Te₃ from our own calculations", "solid In₇Te₁₀ from the Materials Project"]}, "opposite_growth": {"chemical_potentials_from_elements_at_0_K_eV": {"In": -1.03}, "in_equilibrium_with": ["the phases into which the crystal would decompose, in its place", "solid In₂Te₃ from our own calculations", "solid In₂Te₅ from the Materials Project"], "adds_to_formation_energy_eV": 0.39}, "unpaired_electrons": {"+2": 1, "+1": 0}, "capture_of_a_carrier": {"charge_before": 2, "captures": "electron", "zero_phonon_line_eV": 0.95, "relaxation_energy_eV": 0.13, "mean_phonon_energy_meV": 17, "huang_rhys_factor": null, "classical_barrier_to_nonradiative_capture_eV": null, "emission_peak_if_radiative_eV": 0.82, "emission_width_at_300_K_eV": 0.2}}, "ground_state": {"method": "r²SCAN+rVV10", "program": "our DFT code", "energy_above_hull_meV_per_atom": 18, "magnetic_order": "none"}, "notes_on_the_results": {"notes": ["Aligned by the mean electrostatic potential, HSE06's valence-band top lies 0.19 eV below r²SCAN+rVV10's, and its conduction-band bottom 0.23 eV above r²SCAN+rVV10's, whose gap is 0.74 eV with the supercell's settings. These values leave out spin–orbit coupling, which narrows the ground state's gap by 0.27 eV. Unless it is said below, a deep level stays put while those edges move, so its depth changes by that edge's shift.", "The level (+1/0) isn't settled: at a charge of 0, its electron might trap itself in so polar a crystal, and no distortion that would trap it was calculated. It isn't known whether the defect can turn negative.", "At a charge of +2, with one unpaired electron and 30% of the atoms' spin on one In, it has 6 Te at 2.95 to 3.15 Å and 1 In at 3.29 Å. At a charge of +1, it has 6 Te at 3.01 to 3.21 Å and 1 In at 3.27 Å.", "At a charge of +3 it or the atoms near it can rearrange, but the best such structure that was found misses being stable by 0.11 eV where it comes nearest: it has 4 Te at 2.69 to 2.85 Å.", "These energies put the crystal 18 meV per atom above its competing phases of other formulas, which is within the functional's error, so it is taken as level with them, which narrows the chemical potentials' range or fixes them. From its element at 0 K, whatever else that would form, it costs 0.64 eV less.", "At a charge of +2 the defect can capture an electron from the conduction-band bottom, which frees 0.95 eV. The atoms then move, by 2.8 amu^½ Å in mass-weighted distance, and give 0.13 eV to phonons, so the emission peaks at 0.82 eV. Of that relaxation, 0.04 eV is the correction for the cell's size, mostly for the ions' polarisation beyond it. The motion and its forces are only those within the cell. By the forces that set off that motion, the phonons' mean energy is 17 meV. That makes the band 0.11 eV wide at half its height in the cold, and 0.20 eV at 300 K. The classical barrier to capture and the Huang–Rhys factor are too sensitive to the small forces that were left on the initial structure to be given. Any error in HSE06's gap passes into these energies. Stiff modes rule the phonons' mean energy, so a Huang–Rhys factor made from it would be a lower bound. In our tests in GaN, this method's emission peaks were 0.15 to 0.9 eV too low.", "That near the valence-band top, and at so high a charge, (+2/+1) may not lie in the gap at all, given the error of the correction for the cell's size. At charges of +3 and +1, seven of the structures began with this In exchanged with a nearby Sc, or sharing its site. None of those structures led to a form of this defect that holds its charge and is clearly lower than the states that are given. Once this In has the site of one Sc, and that atom lies about 4.2 Å away or more, the two are taken as separate defects, and aren't counted here. Those may together cost less.", "These further numbers aren't settled. With a calculated band mass of 0.53 free-electron masses, a hydrogen-like model would bind the electron at a charge of 0 by roughly 0.035 eV.", "These numbers aren't settled, and are only for information. With the Fermi level at the valence-band top, the formation energy came out at 1.88 eV or less at a charge of 0. A bound isn't a run's energy, but that of the next charge with a weakly bound carrier added."]}, "run_times": {"this_property": ["Our DFT code, r²SCAN single point, 2 runs (10 atoms): 9 s (36 k-points) and 17 s (120 k-points) on 4 vCPUs (AMD EPYC 9R45).", "Our DFT code, r²SCAN single point with band energies (10 atoms, 60 k-points, bands at 103 k-points): 14 s on 16 vCPUs (AMD EPYC).", "Our DFT code, r²SCAN single point with band energies, 2 runs (10 atoms): 17 s (60 k-points, bands at 16 k-points) and 19 s (80 k-points, bands at 4 k-points) on 4 vCPUs.", "Our DFT code, HSE06 single point (10 atoms, 80 k-points): 1.8 min on 32 vCPUs (AMD EPYC).", "Our DFT code, r²SCAN DFPT Γ-point phonons, permittivity and Born charges with their ground state (10 atoms, 60 k-points, 240-point k-mesh for the density and further k-points of its own for the field's response): 16 min on 4 vCPUs (Intel Xeon Platinum 8488C).", "pydefect, finite-size charge corrections, 21 runs: 2 to 4 s each on 4 vCPUs, summing to 52 s.", "Its runs, timed or not, include those on the perfect crystal, and any on an element, but not those behind its hull of competing phases."]}}